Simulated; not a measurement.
{"subject": "A step of wet etching: the Ge–Si bond of GeH₂(SiH₃)–SiH₃, attacked in water by peracetic acid with HF, as an oxidant, with 3 further water molecules", "context": "The cluster is a free molecule that stands for one site of SiGe, with no lattice to hold it. The etchant is met in mixtures of HF, H₂O₂ and acetic acid. Clusters and etchants are crossed systematically, so this needn't be a workable etch, and one step's rate isn't a film's etch rate.", "cluster_smiles": "[SiH3][GeH2:1][SiH3:2]", "etchant_smiles": "[OH:3][O:4]C(C)=O.F", "numbered_atoms": "1 is the centre, 2 leaves it, and 3 or an atom like it attacks, and parts from 4. Protons on N, O, S and halogens are free to move, so the names are of the starting forms.", "total_charge": 0, "method": {"search": "A learned potential (OrbMol-v2), with a correction for the solvent that we fitted to DFT, searched at random for the complexes, intermediates and saddles, with protons passing directly or by way of the other molecules. It kept only paths on which the named etchant breaks the named bond, though a water may bind the centre too, and which leave the cluster's other bonds whole. So an attack by another of the molecules, on another bond or on a capping group may be faster. Most of that search ran on a quicker network that we taught to copy the potential, which then refined the lowest. All structures are closed shells, so no path by way of radicals, or of the solid's own electrons and holes, was searched.", "structures_and_vibrations": "B3LYP-D4 in PySCF, in a C-PCM continuum of water with SMD's radii (but at least 2 Å for metals), then converged the lowest candidates, followed each saddle downhill to both its ends by relaxations in short steps, and gave the vibrations, by differences of its forces. Its basis is def2-SVP on H to F, and def2-TZVP on heavier atoms without the main groups' f functions, with diffuse functions on N, chalcogens and halogens. Every structure, vibration and energy here is from DFT or beyond. ", "energies": "Final energies are single points by PySCF, in the def2-TZVPD basis with density fitting, in SMD's continuum of water at 25 °C, with SMD18's radii for Br and I and at least 2 Å for each metal. Elements past Kr have def2's scalar-relativistic core potentials, and there is no other relativity, no spin–orbit coupling and no counterpoise correction. The second continuum is C-PCM, with 1.2 times the van der Waals radii (1.32 Å for H, and at least 2.4 Å for metals) and no surface tensions. The values in a vacuum are on the same structures. There most ions with two or more negative charges don't bind their last electrons, which only the basis holds in. CCSD(T) is a composite estimate of its basis limit in a vacuum, with ωB97M-V's solvation energy added: Hartree–Fock in quadruple zeta, MP2's correlation extrapolated from triple and quadruple zeta (both by PySCF), and Psi4's DLPNO-CCSD(T) less its local MP2 in triple zeta, with its normal cut-offs, but for a tight one on pairs and looser ones on triples. The bases are jun-cc-pV(n+d)Z for H, B to F and Al to Cl, cc-pwCVnZ for the d block, and aug-cc-pwCVnZ less its highest diffuse shell for the heavier p block, with core potentials from Cu on. The d block's outer cores and the heavier p block's d shells are correlated, and other cores are frozen. On 14 small reactions of ours, the local approximation was 0.014 eV (0.6% of their mean size) from canonical CCSD(T) on average, and at most 0.04 eV (3%), and bound every complex a little too weakly.", "charges_and_bond_orders": "Charges, Wiberg's bond orders (both in intrinsic atomic orbitals) and frontier levels are ωB97M-V's in SMD. Atoms are numbered by their lines in that point's own structure, and angles are in degrees.", "free_energies": "A free energy adds to each method's energy the zero-point and thermal terms of a rigid rotor and harmonic oscillator, with Grimme's free-rotor entropy for soft modes, at 1 mol/L. Each state is the lowest arrangement that was found for it, with no symmetry number or entropy of conformers, so values are for one bond. Changes of conformer and of hydrogen bonds, the moves of protons away from an intermediate's centre or within the reactants' and products' complexes, and a metal's uptake of water are all taken to be fast.", "barriers_and_rates": "The barrier is the largest rise in free energy along the path, from the separate reactants, their complex, or any intermediate that is reached before that rise's top. B3LYP-D4, with estimated thermal terms, judges which minima off the path are so reached. But where such a minimum seemed deep enough to raise the barrier, and its way in lay within about 30 kJ/mol of that top, ωB97M-V at 25 °C settles it for all methods. Every method's barrier is along the path that is lowest by ωB97M-V, which needn't be its own lowest. Rates are Eyring's, with no tunnelling or recrossing. The continuum is that of pure water at 25 °C at every temperature, which is a rough stand-in for a hot or concentrated bath, and its own entropy is counted in the energy. Bringing molecules together costs a gas's entropy here, so a barrier from the separate reactants probably grows too fast with temperature, by roughly 15 kJ/mol in 100 K, and these rates give no reliable activation energy."}, "known_errors": "These calculations missed their check against measurements, in every method. On 31 measured rates of molecules in water, ωB97M-V's barriers are 13 kJ/mol (17%) off on average, which is over a hundredfold in rate. It orders 49 of 53 clearly different pairs of molecules' rates rightly, but its differences are about as far off as the measured ones are large. Against 19 etch rates of Si, Ge and their compounds, each taken as one site's barrier, it's 27 kJ/mol (30%) off, and orders only 16 of 21 clear pairs rightly, so it doesn't predict selectivities. Its 22 activation energies are 30 kJ/mol (51%) too low on average. No molecule tested an oxidation, fluoride's attack on Si, or any bond of Si or Ge but Si–O, and nothing tested HfO₂, ZrO₂, a low-k film or any III–V compound but AlN. For bonds of Ge, ωB97M-V rightly makes SiGe slower than Si in TMAH, but with a barrier 40 kJ/mol (46%) too high. That of Ge in H₂O₂ is 57 (83%) too high, which wrongly makes it slower than Si there, though it really etches far faster. In our oxidations by peroxides, ωB97M-V is on average 14 kJ/mol (about 12% of the barrier) above CCSD(T) at 100 highest saddles whose O–O is over 1.7 Å, by up to 49, but on average level with it at 292 shorter ones. So a barrier with a long O–O is probably too high, and its choice between two mechanisms with unlike O–O lengths is unreliable. The products' complex is the lowest oxidised form that was found, which may lie further steps beyond the last saddle. In our own tests, three new searches in place of the one, with an earlier and less thorough way of following them up, moved 102 barriers by 4 kJ/mol (6%) on average, 13 of them by over 10, and by at most 26. Converging and vibrating the structures again in a triple-zeta basis on every atom moved 21 smaller cases' barriers by 1.2 kJ/mol (1.4%) on average, and by at most 4. The forces leave out the grid's response. Adding it, on a finer grid, moved 34 structures' free energies by 0.3 kJ/mol on average (0.4% of a typical barrier), and by at most 3.", "separate_reactants": {"about": "The zero of every level is the cluster alone at 1 mol/L, and the etchant together with its waters at 1 mol/L, each in the continuum. That leaves out the coming together of C₂H₄O₃ and HF from a dilute bath, whose free energy is +7 kJ/mol by ωB97M-V at 1 mol/L, from three waters round each.", "cluster": {"centre": "Ge2", "centre's_charge": 0.05, "centre's_neighbours": [{"atoms": "Ge2–Si3", "group": "SiH₃, which leaves", "length_ang": 2.391, "bond_order": 1.0, "charge": 0.44}, {"atoms": "Ge2–Si1", "group": "SiH₃", "length_ang": 2.391, "bond_order": 1.0, "charge": 0.44, "angle_from_the_leaving_atom": 111}, {"atoms": "Ge2–H7", "group": "H", "length_ang": 1.545, "bond_order": 0.97, "charge": -0.07, "angle_from_the_leaving_atom": 109}, {"atoms": "Ge2–H8", "group": "H", "length_ang": 1.545, "bond_order": 0.97, "charge": -0.07, "angle_from_the_leaving_atom": 109}], "highest_filled_eV": -9.633, "lowest_empty_eV": 1.108}, "etchant_with_its_waters": {"molecules": "C₂H₄O₃ + HF + 3 H₂O", "highest_filled_eV": -11.069}}, "mechanism": "oxidation in one step", "lowest_path_found": [{"point": "the reactants' complex", "molecules": "C₂H₄O₃ + GeSi₂H₈ + F⁻ + H₃O⁺ + 2 H₂O", "free_energy_at_25_C_kJ_per_mol": {"ωB97M-V": 24.5, "PBE0-D3(BJ)": 19.3, "r²SCAN-D4": 23.2, "LC-ωPBE-D3(BJ)": 17.6, "ωB97M-V in C-PCM": 37.6}, "energy_without_thermal_terms_by_ωB97M-V_kJ_per_mol": -22.2, "centre": "Ge2", "centre's_charge": 0.04, "centre's_neighbours": [{"atoms": "Ge2–Si3", "group": "SiH₃, which leaves", "length_ang": 2.391, "bond_order": 1.0, "charge": 0.44}, {"atoms": "Ge2–Si1", "group": "SiH₃", "length_ang": 2.39, "bond_order": 1.0, "charge": 0.43, "angle_from_the_leaving_atom": 112}, {"atoms": "Ge2–H16", "group": "H", "length_ang": 1.548, "bond_order": 0.96, "charge": -0.07, "angle_from_the_leaving_atom": 108}, {"atoms": "Ge2–H17", "group": "H", "length_ang": 1.54, "bond_order": 0.97, "charge": -0.07, "angle_from_the_leaving_atom": 110}]}, {"point": "saddle 1", "what": "Between the two ends of its descents, Ge2–O4 forms, Si3–O4 forms, Ge2–Si3 breaks, O4–O5 breaks, H25 moves from O4 to F9 and H26 moves from O12 to O8.", "unstable_mode_per_cm": "528i", "that_mode_mostly_changes": ["O4–O5", "Ge2–O4", "Si3–O4"], "free_energy_at_25_C_kJ_per_mol": {"ωB97M-V": 111.1, "PBE0-D3(BJ)": 97.4, "r²SCAN-D4": 71.1, "LC-ωPBE-D3(BJ)": 128.9, "ωB97M-V in C-PCM": 117.7}, "energy_without_thermal_terms_by_ωB97M-V_kJ_per_mol": 63.8, "centre": "Ge2", "centre's_charge": 0.01, "centre's_neighbours": [{"atoms": "Ge2–Si3", "group": "SiH₃(O), which leaves", "length_ang": 2.492, "bond_order": 0.75, "charge": 0.65}, {"atoms": "Ge2–Si1", "group": "SiH₃", "length_ang": 2.395, "bond_order": 0.99, "charge": 0.43, "angle_from_the_leaving_atom": 105}, {"atoms": "Ge2–O4", "group": "O(O)(Si)", "length_ang": 2.698, "bond_order": 0.14, "charge": -0.5, "hydrogen_bonds_accepted": 1, "angle_from_the_leaving_atom": 42}, {"atoms": "Ge2–H16", "group": "H", "length_ang": 1.555, "bond_order": 0.95, "charge": -0.09, "angle_from_the_leaving_atom": 103}, {"atoms": "Ge2–H17", "group": "H", "length_ang": 1.544, "bond_order": 0.95, "charge": -0.09, "angle_from_the_leaving_atom": 126}], "other_changing_bonds": [{"atoms": "Si3–O4", "length_ang": 1.861, "bond_order": 0.4}, {"atoms": "O4–O5", "length_ang": 1.619, "bond_order": 0.77}, {"atoms": "O4–H25", "length_ang": 1.424, "bond_order": 0.24}, {"atoms": "F9–H25", "length_ang": 1.013, "bond_order": 0.56}]}, {"point": "the products' complex", "molecules": "GeSi₂H₈O + C₂H₄O₂ + HF + 3 H₂O", "free_energy_at_25_C_kJ_per_mol": {"ωB97M-V": -403.4, "PBE0-D3(BJ)": -386.8, "r²SCAN-D4": -389.1, "LC-ωPBE-D3(BJ)": -401.9, "ωB97M-V in C-PCM": -395.7}, "energy_without_thermal_terms_by_ωB97M-V_kJ_per_mol": -463.5, "centre": "Ge2", "centre's_charge": 0.63, "centre's_neighbours": [{"atoms": "Ge2–Si3", "group": "SiH₃(O), which leaves", "length_ang": 3.17, "bond_order": 0, "charge": 1.0}, {"atoms": "Ge2–Si1", "group": "SiH₃", "length_ang": 2.397, "bond_order": 0.97, "charge": 0.43}, {"atoms": "Ge2–O4", "group": "O(Si)", "length_ang": 1.864, "bond_order": 0.66, "charge": -0.95, "hydrogen_bonds_accepted": 2}, {"atoms": "Ge2–H16", "group": "H", "length_ang": 1.532, "bond_order": 0.95, "charge": -0.07}, {"atoms": "Ge2–H17", "group": "H", "length_ang": 1.541, "bond_order": 0.94, "charge": -0.08}]}], "barrier": {"at_25_C_kJ_per_mol": {"ωB97M-V": 111.1, "PBE0-D3(BJ)": 97.4, "r²SCAN-D4": 71.1, "LC-ωPBE-D3(BJ)": 128.9, "ωB97M-V in C-PCM": 117.7}, "range_over_the_methods_kJ_per_mol": 57.8, "that_range_as_percent_of_ωB97M-V's_barrier": 52, "by_ωB97M-V_it_runs": "from the separate reactants to saddle 1", "its_parts_by_ωB97M-V_kJ_per_mol": {"energy_in_a_vacuum": 83.7, "the_continuum": -19.9, "zero_point_energy": -1.9, "thermal_enthalpy": 2.2, "minus_T_times_entropy": 46.9}, "the_same_rise_by_the_structures'_B3LYP-D4_kJ_per_mol": 100.6}, "rates": [{"celsius": 25, "barrier_by_ωB97M-V_kJ_per_mol": 111.1, "log10_of_the_rate_per_second_with_1_mol_per_L_of_etchant_with_its_parts_together": {"ωB97M-V": -6.7, "PBE0-D3(BJ)": -4.3, "r²SCAN-D4": 0.3, "LC-ωPBE-D3(BJ)": -9.8, "ωB97M-V in C-PCM": -7.8}}, {"celsius": 80, "barrier_by_ωB97M-V_kJ_per_mol": 120.5, "log10_of_the_rate_per_second_with_1_mol_per_L_of_etchant_with_its_parts_together": {"ωB97M-V": -5.0, "PBE0-D3(BJ)": -2.9, "r²SCAN-D4": 0.9, "LC-ωPBE-D3(BJ)": -7.6, "ωB97M-V in C-PCM": -5.9}}], "net_reaction": {"about": "That bond's reaction with the neutral reagent, between separate molecules in the continuum with no explicit water, each at 1 mol/L but for water, which is pure. The path's own products may differ from these, as by taking up water. Against eight measured equilibria, ωB97M-V's net reactions are 28 kJ/mol (109%) too favourable for the four in which HF replaces a borate's OH, and 6 (47%) off on average for the rest.", "smiles": "CC(=O)OO + [SiH3][GeH2][SiH3] >> CC(=O)O + [SiH3][O][GeH2][SiH3]", "free_energy_at_25_C_kJ_per_mol": {"ωB97M-V": -421.8, "PBE0-D3(BJ)": -398.1, "r²SCAN-D4": -401.6, "LC-ωPBE-D3(BJ)": -416.1, "CCSD(T)": -425.1, "ωB97M-V in C-PCM": -417.9}, "energy_without_thermal_terms_by_ωB97M-V_kJ_per_mol": -427.6}, "starts_in_the_search": 5726, "series": ["Ge–SiH₃, with H or SiH₃ on the centre, in which what changes is the number of SiH₃ groups on the centre", "Ge(SiH₃)–SiH₃, with H or OH on the centre, in which what changes is the number of OH groups on the centre", "Ge(SiH₃)–SiH₃, with H or F on the centre, in which what changes is the number of F groups on the centre", "MH₂ with two M′H₃ groups, one of which leaves, in which what changes is the elements M and M′", "GeH₂(SiH₃)–SiH₃ with each etchant"], "structures_ang": {"the separate cluster": ["Si -1.481 -1.152 -0.720", "Ge -0.502 0.791 0.270", "Si 1.864 0.550 0.514", "H -1.223 -2.344 0.131", "H -2.951 -0.991 -0.875", "H -0.888 -1.396 -2.061", "H -0.806 2.025 -0.609", "H -1.141 1.042 1.655", "H 2.465 1.764 1.126", "H 2.170 -0.618 1.382", "H 2.494 0.328 -0.813"], "the reactants' complex": ["Si -0.827 0.738 -2.107", "Ge -1.865 0.119 -0.045", "Si -3.387 1.800 0.713", "O 2.569 -0.342 2.070", "O 1.670 0.747 2.294", "C 1.498 1.529 1.208", "C 0.638 2.708 1.539", "O 2.001 1.302 0.125", "F 1.076 -2.369 1.967", "O 1.394 -2.990 -0.290", "O 2.829 -1.001 -1.183", "O -0.861 -3.263 -1.647", "H -0.283 2.117 -2.022", "H 0.273 -0.193 -2.466", "H -1.843 0.705 -3.193", "H -2.652 -1.198 -0.254", "H -0.806 -0.157 1.039", "H -3.938 1.456 2.051", "H -4.518 1.929 -0.243", "H -2.701 3.114 0.808", "H 2.588 -0.766 -2.092", "H 0.060 2.548 2.457", "H -0.031 2.906 0.691", "H 1.297 3.581 1.674", "H 1.939 -1.142 2.061", "H 1.931 -2.228 -0.690", "H 0.528 -3.056 -0.796", "H 2.579 -0.214 -0.646", "H 1.205 -2.717 0.778", "H -1.590 -2.754 -1.253", "H -0.776 -2.910 -2.548"], "saddle 1": ["Si 1.485 -3.944 1.002", "Ge 0.014 -2.215 0.238", "Si -0.271 -0.687 2.185", "O 0.344 0.402 0.807", "O 0.550 1.949 1.236", "C -0.339 2.750 0.696", "C -0.257 4.148 1.253", "O -1.167 2.422 -0.152", "F 2.518 0.224 -0.275", "O 1.432 0.356 -2.788", "O -2.541 -1.165 -2.246", "O -0.999 0.895 -2.239", "H 1.446 -5.143 0.122", "H 2.884 -3.438 1.028", "H 1.121 -4.369 2.379", "H -1.406 -2.825 0.065", "H 0.465 -1.792 -1.177", "H 0.886 -0.406 3.082", "H -1.440 0.209 2.423", "H -0.813 -1.926 2.913", "H 1.932 0.313 -1.944", "H -0.331 4.866 0.424", "H -1.127 4.291 1.915", "H 0.663 4.313 1.827", "H 1.627 0.264 0.204", "H -1.034 1.385 -1.356", "H 1.831 1.084 -3.290", "H -3.471 -0.895 -2.184", "H -2.403 -1.773 -1.499", "H -0.017 0.653 -2.452", "H -1.582 0.057 -2.195"], "the products' complex": ["Si -1.544 2.233 -1.550", "Ge -1.972 0.238 -0.292", "Si -1.472 -1.832 -2.641", "O -1.085 -1.137 -1.185", "O 1.243 1.828 0.345", "C 1.087 1.757 1.649", "C 0.673 3.054 2.280", "O 1.242 0.719 2.294", "F 3.329 -2.072 0.117", "O 1.773 -1.904 1.897", "O 1.621 -0.284 -1.083", "O -0.389 -3.008 0.774", "H -1.459 3.393 -0.631", "H -0.278 2.070 -2.302", "H -2.658 2.449 -2.509", "H -1.357 0.165 1.110", "H -3.446 -0.211 -0.277", "H -1.729 -0.774 -3.652", "H -0.321 -2.666 -3.056", "H -2.687 -2.673 -2.505", "H 2.653 -2.019 0.943", "H 1.265 3.886 1.872", "H 0.774 3.003 3.371", "H -0.382 3.239 2.020", "H 1.441 0.935 -0.109", "H 1.574 -0.937 1.985", "H 0.936 -2.320 1.545", "H 2.250 -0.956 -0.746", "H 0.741 -0.716 -1.101", "H -1.164 -3.102 1.349", "H -0.658 -2.356 0.088"]}, "run_times": ["search by a learned potential (OrbMol-v2) plus a model of solvation (31 atoms): 1,009 s on 32 vCPUs (AMD EPYC).", "convergence of saddles, with the descents to their ends, by B3LYP-D4 in C-PCM water, in PySCF (31 atoms): 1,291 s on 16 vCPUs (AMD EPYC).", "relaxation of the lowest candidates by B3LYP-D4 in C-PCM water, in PySCF, 2 runs (31 atoms): 493 to 779 s each on 16 vCPUs (AMD EPYC, Intel Xeon).", "vibrations by B3LYP-D4 in C-PCM water, in PySCF, 3 runs (31 atoms): 624 to 927 s each on 32 vCPUs (AMD EPYC).", "search by a learned potential (OrbMol-v2) plus a model of solvation, 3 runs (11 to 20 atoms): 19 to 1,059 s each on 16 vCPUs (AMD EPYC).", "relaxation of the lowest candidates by B3LYP-D4 in C-PCM water, in PySCF, 5 runs (8 to 20 atoms): 24 to 468 s each on 4 vCPUs (AMD EPYC).", "vibrations by B3LYP-D4 in C-PCM water, in PySCF, 4 runs (8 to 12 atoms): 50 to 196 s each on 4 vCPUs (AMD EPYC).", "vibrations by B3LYP-D4 in C-PCM water, in PySCF (20 atoms): 291 s on 16 vCPUs (AMD EPYC).", "search by a learned potential (OrbMol-v2) plus a model of solvation, 2 runs (8 to 9 atoms): 22 to 279 s each on 4 vCPUs (AMD EPYC).", "def2-TZVPD single points in PySCF, in four functionals in SMD water, and in ωB97M-V also in C-PCM and a vacuum, 3 runs (31 atoms): 779 to 1,072 s each on 8 vCPUs (AMD EPYC, Intel Xeon).", "def2-TZVPD single points in PySCF, in four functionals in SMD water, and in ωB97M-V also in C-PCM and a vacuum, 5 runs (8 to 20 atoms): 44 to 372 s each on 4 vCPUs (AMD EPYC, Intel Xeon)."]}